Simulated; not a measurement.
{"formula": "TiAu2Zn6", "space_group": "C2/m", "property": "electric field gradients and quadrupole couplings", "method": {"name": "r²SCAN", "program": "dft", "known_error": "These runs use's own PAW data, which differ from the ground state's."}, "notes": ["The gradients are for atoms at rest. Vzz is the tensor's principal value of largest size. A coupling is the size of eQVzz/h, for the isotope's tabulated quadrupole moment Q (Stone, IAEA, INDC(NDS)-0833, 2021). A site's number counts its element's sites in the structure's order.", "Spin–orbit coupling is left out, which can move the gradients at and beside Au. In our tests it moved some heavy elements' by next to nothing, and Bi's in Bi₂Se₃ by over half."], "caution": "Some of these results are doubtful; see the notes after them.", "structure": {"cell": {"a": 7.563, "b": 4.394, "c": 8.412, "beta": 92.9}, "sites": [["Ti", "2a", 0, 0, 0], ["Au", "4i", 0.3216, 0, 0.833], ["Zn", "4i", 0.0123, 0, 0.3353], ["Zn", "4i", 0.3332, 0, 0.5206], ["Zn", "4i", 0.3438, 0, 0.162]], "relaxed_in": "r²SCAN", "starting_structure": "a calculated one from the Alexandria database"}, "values": {"sites": {"Ti": {"Vzz_1e21_V_per_m2": -1.23, "asymmetry": 0.35, "isotope": "49Ti", "quadrupole_coupling_size_MHz": 7.36, "highest_NQR_line_MHz": 1.56}, "Au": {"Vzz_1e21_V_per_m2": 17.5, "asymmetry": 0.19, "Vzz_axis": "along c (towards a neighbouring Zn)", "isotope": "197Au", "quadrupole_coupling_size_MHz": 231, "highest_NQR_line_MHz": 116}, "Zn1": {"Vzz_1e21_V_per_m2": -3.18, "asymmetry": 0.01, "isotope": "67Zn", "quadrupole_coupling_size_MHz": 9.38, "highest_NQR_line_MHz": 2.81}, "Zn2": {"Vzz_1e21_V_per_m2": 1.9, "asymmetry": 0.08, "isotope": "67Zn", "quadrupole_coupling_size_MHz": 5.61, "highest_NQR_line_MHz": 1.68}, "Zn3": {"Vzz_1e21_V_per_m2": 7.23, "asymmetry": 0.05, "isotope": "67Zn", "quadrupole_coupling_size_MHz": 21.3, "highest_NQR_line_MHz": 6.39}}}, "ground_state": {"method": "r²SCAN", "program": "dft", "energy_above_hull_meV_per_atom": 69, "magnetic_order": "none"}, "notes_on_the_results": {"notes": ["By Löwdin's projections in the DFT code, Au's d orbitals hold 9.71 electrons, and dxy + dx²−y² − (dxz + dyz)/2 − dz² is −0.02, with z along the axis of Vzz. These counts move charge from anions to cations, so they compare only between sites with like neighbours, and to about 0.03 electron. A positive imbalance makes Vzz more positive, but uneven p orbitals, which aren't counted, often outweigh it.", "The gradient at Au is less sure than the known error says. Those of linear gold(I) were 11 to 38% too small, and those of square-planar gold(III) up to 1.9 mm/s off, most of all where the measured one is near zero.", "At Ti, Zn1, Zn2 and Zn3, a coarser mesh of k-points may change the gradient by up to a quarter, or by 0.04 × 10²¹ V/m² where it is small."]}, "run_times": {"this_property": ["r²SCAN single point with electric field gradients (9 atoms, 2,888 k-points): 38 s on 16 vCPUs (Intel Xeon).", "r²SCAN single point with electric field gradients on a coarser k-mesh as a check (9 atoms, 1,350 k-points): 1.9 min on 4 vCPUs (Intel Xeon).", "r²SCAN single point (9 atoms, 605 k-points): 13 s on 16 vCPUs (AMD EPYC).", "Together these used 21 vCPU-minutes."]}}